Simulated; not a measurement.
{"formula": "VO(TeO3)", "space_group": "P2_1/c", "property": "lattice thermal conductivity", "of": {"temperature_K": 600}, "method": {"name": "the phonons' Boltzmann equation with three-phonon, four-phonon and isotope scattering but none by spins, and wave-like tunnelling between branches, on forces from r²SCAN+U", "program": "The DFT code, phono3py 4.13 and FourPhonon 1.3, with our own scripts for the force constants", "known_error": "In our test of r²SCAN near 300 K on 44 crystals that are bonded in three dimensions, it lay typically 13% above single crystals' measured values and 50% above polycrystals', and one in ten was off by a factor of 2. None of those was a metal or a magnet, or held hydrogen."}, "notes": ["The crystal is taken as perfectly ordered, and any mixing of its elements on one kind of site, as in a solid solution, would usually lower the conductivity, and greatly if their masses differ widely.", "The conductivity is a mean over directions, for the perfect lattice as it is at 0 K, whether or not that survives to this temperature.", "The force constants were fitted to the forces in 70 randomly displaced supercells, with Born charges found by perturbation theory with PBEsol+U, on the crystal as relaxed in that, with a U of 2.4 eV on V.", "The forces are those of the ferromagnetic state that was calculated, at 0 K. Heat that the spins carry is left out, and so is their scattering of phonons. That scattering would lower the lattice's part, above all where the spins are disordered. In our test at 300 K, MnF₂, MnO and MnTe, and NiO and Fe₂O₃ with a U, came out at 0.7 to 1.4 times their measured conductivities, but Cr₂O₃ at 3.4 times.", "The strongest bonds set the cubic forces' share, which says little of a loosely held atom.", "The carriers' medians are weighted by the heat that each mode carries, and that of the free path needn't be the product of the other two. These medians follow whichever modes still carry the heat, so more scattering can raise them.", "Branches are counted from the lowest at each wavevector.", "The phonons' mesh has 243 wavevectors, and a listed mode's share of the heat is that of all its equivalent wavevectors together. The modes nearest Γ also stand for the longer waves that the mesh misses, so their shares, and those of the lowest frequencies, depend on the mesh.", "Tunnelling between branches is in the conductivity, and is left out of the shares of the heat and of the medians.", "The grains' walls are taken to scatter every phonon. The values by axis within one grain have the bulk crystal's tunnelling.", "The heat capacity and the diffusivity too are the vibrations' alone.", "Wavevectors q are in the reciprocal axes of the conventional cell.", "The values leave out spin–orbit coupling.", "The remaining notes are on the crystal's structure and ground state.", "r²SCAN+U can choose the wrong magnetic order, or give one to a crystal that really has none.", "A U can give moments to a compound with one d electron that really has none, as it does the metal SrVO₃, and VO₂, whose ions really pair."], "values": {"conductivity_W_per_m_K": 3.9, "conductivity_by_axis_W_per_m_K": {"a": 4.1, "b": 3.4, "c": 4.0}, "principal_conductivities_W_per_m_K": [3.4, 3.9, 4.3], "isotopically_pure_conductivity_W_per_m_K": 3.9, "conductivity_in_100_nm_grains_W_per_m_K": 2.9, "conductivity_by_axis_within_one_100_nm_grain_W_per_m_K": {"a": 3.0, "b": 2.6, "c": 2.9}, "frequency_below_which_heat_is_carried_in_100_nm_grains_cm-1": {"50%": 68, "90%": 243}, "percent_of_heat_by_the_lowest_three_branches_in_100_nm_grains": 58, "lattice_thermal_diffusivity_mm2_per_s": 1.3, "isochoric_heat_capacity_MJ_per_m3_K": 2.96, "heat_carriers": {"median_free_path_nm": 28, "median_speed_km_per_s": 2.7, "median_lifetime_ps": 9.3, "percent_of_heat_capacity_that_carries_half_the_heat": 0.58}, "frequency_below_which_heat_is_carried_cm-1": {"50%": 57, "90%": 200}, "percent_of_heat_by_frequency_cm-1": {"0 to 50": 45, "50 to 100": 36, "100 to 150": 6, "150 to 200": 4, "200 to 250": 3, "250 to 300": 2, "over 300": 5}, "percent_of_heat_by_branch": {"1": 26, "2": 26, "3": 16, "4": 5, "5": 7, "6": 2, "7 to 72": 17}, "modes_that_carry_the_most_heat": [{"branch": 1, "at": "q = (1/9, 0, 0)", "equivalent_wavevectors": 2, "frequency_cm-1": 23, "speed_km_per_s": 3.0, "lifetime_ps": 70, "percent_of_heat": 3.5}, {"branch": 2, "at": "q = (0, 0, 1/3)", "equivalent_wavevectors": 2, "frequency_cm-1": 31, "speed_km_per_s": 3.4, "lifetime_ps": 38, "percent_of_heat": 3.1}, {"branch": 2, "at": "q = (1/9, 1/9, 0)", "equivalent_wavevectors": 4, "frequency_cm-1": 32, "speed_km_per_s": 3.0, "lifetime_ps": 33, "percent_of_heat": 2.8}, {"branch": 3, "at": "q = (1/9, 0, 0)", "equivalent_wavevectors": 2, "frequency_cm-1": 36, "speed_km_per_s": 4.7, "lifetime_ps": 23, "percent_of_heat": 2.8}, {"branch": 1, "at": "q = (0, 0, 1/3)", "equivalent_wavevectors": 2, "frequency_cm-1": 29, "speed_km_per_s": 3.2, "lifetime_ps": 34, "percent_of_heat": 2.5}, {"branch": 3, "at": "q = (0, 1/9, 0)", "equivalent_wavevectors": 2, "frequency_cm-1": 35, "speed_km_per_s": 4.2, "lifetime_ps": 24, "percent_of_heat": 2.4}, {"branch": 1, "at": "q = (1/9, 1/9, −1/3)", "equivalent_wavevectors": 4, "frequency_cm-1": 38, "speed_km_per_s": 2.9, "lifetime_ps": 25, "percent_of_heat": 2.3}, {"branch": 2, "at": "q = (1/9, 0, −1/3)", "equivalent_wavevectors": 2, "frequency_cm-1": 30, "speed_km_per_s": 3.0, "lifetime_ps": 38, "percent_of_heat": 2.3}], "heat_capacity_weighted_anharmonic_linewidth_percent_of_frequency": 3.2, "cubic_forces_at_classical_thermal_displacements_percent_of_harmonic": 20, "four_phonon_percent_of_heat_carrying_phonons_scattering": 7, "tunnelling_percent_of_conductivity": 14}, "structure": {"cell": {"a": 5.114, "b": 4.944, "c": 12.675, "beta": 106}, "sites": [["V", "4e", 0.1182, 0.2237, 0.067], ["Te", "4e", 0.3223, 0.195, 0.3341], ["O", "4e", 0.0723, 0.0769, 0.2019], ["O", "4e", 0.126, 0.0491, 0.4304], ["O", "4e", 0.2391, 0.548, 0.5142], ["O", "4e", 0.4456, 0.1121, 0.6597]], "relaxed_in": "r²SCAN+U (U = 1 eV on V)", "starting_structure": "a calculated one from the Materials Project"}, "ground_state": {"method": "r²SCAN+U", "program": "dft", "energy_above_hull_meV_per_atom": 0, "magnetic_order": "ferromagnetic"}, "notes_on_the_results": {"notes": ["The direction of the lowest principal value lies along b.", "The conductivity would be 7% higher without four-phonon scattering, and unchanged in the relaxation-time approximation.", "Our own correction for the longest sound waves, which phono3py's mesh samples poorly, gives 15% of the conductivity.", "Tunnelling isn't calculated again for the mean values without four-phonon scattering, with one isotope of each element and in grains, but is held at 0.56 W/(m K).", "By the fitted force constants, the lowest optical mode at Γ is 70 cm⁻¹, moving the atoms mostly along b, with 46% of its kinetic energy on Te, 28% on V and 25% on O; and the lowest mode of the waves that double the cell, at q = (0, 0, 1/2), is 43 cm⁻¹, moving the atoms mostly along b, with 54% of its kinetic energy on Te, 25% on O and 21% on V.", "A separate calculation of its harmonic spectrum, by frozen waves, found no imaginary mode at its own wavevectors.", "The remaining notes are on the crystal's structure and ground state.", "Another structure of this formula, a measured one (COD 1530411) in space group P2_1/c too but with its atoms arranged differently, lies 10 meV per atom above the crystal.", "The gap depends on the magnetic order: on the k-points of the final runs in r²SCAN+U, an order with opposed spins at +1.2 meV per V has a gap about 0.4 eV wider than the given order's."]}, "run_times": {"this_property": ["Drawing of randomly displaced supercells: 3 s on 4 vCPUs (AMD EPYC).", "r²SCAN+U single point, 74 runs (spin-polarised): from 50 s (72 atoms, 12 k-points) to 3.2 min (120 atoms, 8 k-points) on 16 vCPUs (AMD EPYC), summing to 2.1 h.", "PBEsol+U single point, 4 runs (24 atoms, spin-polarised): from 15 s (18 k-points, light settings) to 26 s (32 k-points) on 4 vCPUs (AMD EPYC), summing to 75 s.", "PBEsol+U single point (24 atoms, 120 k-points, spin-polarised): 22 s on 16 vCPUs (AMD EPYC).", "PBEsol+U search for the lowest filling of the orbitals, 2 runs (24 atoms, 8 k-points, spin-polarised, light settings): 12 to 24 s each on 4 vCPUs (AMD EPYC).", "PBEsol+U relaxation (24 atoms, 32 k-points, spin-polarised, 9 steps): 34 s on 16 vCPUs (AMD EPYC).", "PBEsol+U single point with band energies, 2 runs (24 atoms, 120 k-points, spin-polarised): 16 s (bands at 15 k-points) and 45 s (bands at 84 k-points) on 16 vCPUs (AMD EPYC).", "PBEsol+U DFPT permittivity and Born charges with their ground state (24 atoms, 80 k-points, 320-point k-mesh for the field's response in a reduced basis, spin-polarised): 14 min on 16 vCPUs (AMD EPYC).", "phono3py and FourPhonon, phonon Boltzmann transport with three-phonon scattering and randomly sampled four-phonon processes, after a fit of force constants to given forces (24 atoms, 243 three-phonon q-points): 7.3 min on 16 vCPUs (AMD EPYC).", "Together these used 40 vCPU-hours."]}}